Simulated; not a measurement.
{"formula": "VW2MnB4", "space_group": "Pmm2", "property": "surface energy and work function", "of": {"face": "(0 1 0)", "terminations": ["VMnB2, with W2B2 at 1.56 Å beneath it as cut", "W2B2, with VMnB2 at 1.56 Å beneath it as cut"]}, "method": {"name": "r²SCAN on a slab", "program": "dft", "known_error": "In our r²SCAN tests on four faces of Fe and Ni, work functions were 0.25 to 1.0 eV too low, and Fe's mean surface energy matched measurement; other magnets' are untested."}, "notes": ["The slab was started in the crystal's magnetic order, and no other was tried at the face.", "The surface stress is rough: in our test on one face of a metal, it went from 0.8 to 1.9 N/m with the mesh and the thickness.", "The moments are sizes, for each element's outermost atoms, however deep those lie. Each is within a sphere whose radius is about 0.4 of its atom's shortest bond, so a change in that bond at the face changes the value by that alone.", "The cut breaks 24.3 W–B (2.28 to 2.37 Å), 12.1 Mn–B (2.22 to 2.24 Å), 12.1 V–B (2.26 to 2.28 Å), 8.1 V–W (2.76 Å), 8.1 W–Mn (2.79 Å), 8.1 W–W (3.11 Å) and 4.0 V–V (3.11 Å) bonds per nm², for the two new faces together.", "The slab's two sides differ, so its energy and stress are their means, and any pair of numbers is in the order of the terminations.", "The slab is bare and stoichiometric. A learned potential (PET-OMat) chose its cut and starting positions, from which r²SCAN relaxed it, with its middle held. A reconstruction may have been missed, and no other thickness was tried.", "The values leave out spin–orbit coupling.", "The remaining notes are on the crystal's structure and ground state.", "r²SCAN can give a metal moments that are too large, or that the real one lacks, and can choose the wrong order."], "structure": {"cell": {"a": 3.025, "b": 3.112, "c": 8.174}, "sites": [["V", "1a", 0, 0, 0], ["W", "1b", 0, 0.5, 0.4871], ["W", "1d", 0.5, 0.5, 0.7913], ["Mn", "1c", 0.5, 0, 0.2735], ["B", "1a", 0, 0, 0.7023], ["B", "1b", 0, 0.5, 0.2031], ["B", "1c", 0.5, 0, 0.5721], ["B", "1d", 0.5, 0.5, 0.0794]], "relaxed_in": "r²SCAN", "starting_structure": "a calculated one, made by putting other elements into a structure from the Materials Project or the Crystallography Open Database and relaxing it with the learned potential PET-OMat", "slab": {"atoms": 32, "thickness_A": 12.4, "surface_cell": {"a": 3.02, "b": 8.17, "gamma": 90.0}}}, "values": {"mean_surface_energy_J_per_m2": 3.95, "work_function_eV": [4.28, 4.8], "mean_tensile_surface_stress_averaged_over_directions_N_per_m": 2.4, "outer_atoms_move_out_from_slab_middle_A": [{"V": -0.11, "Mn": -0.01, "B": -0.02}, {"W": -0.11, "B": -0.09}], "moment_within_spheres_of_topmost_atoms_μB": [{"Mn": 3.4}, {"Mn": 2.33}], "their_moment_within_spheres_in_the_crystal_μB": [{"Mn": 2.57}, {"Mn": 2.57}]}, "ground_state": {"method": "r²SCAN", "program": "dft", "energy_above_hull_meV_per_atom": 18, "magnetic_order": "ferromagnetic"}, "run_times": {"this_property": ["The learned potential PET-OMat, first guess at the structure, which DFT may not use (8 atoms): 9 s on 4 vCPUs (Intel Xeon).", "The learned potential PET-OMat, screening and relaxations of candidate slabs, 3 runs (at most 96 atoms): from 17 s (1 face) to 2.9 min (12 faces) on 16 vCPUs, summing to 3.8 min.", "r²SCAN relaxation in a fixed cell, 3 runs (spin-polarised, cell with vacuum): from 33 s (16 atoms, 144 k-points, 5 steps) to 3.4 min (32 atoms, 60 k-points, 5 steps) on 16 vCPUs (Intel Xeon), summing to 6.3 min.", "r²SCAN single point, 6 runs (spin-polarised): from 27 s (8 atoms, 2,646 k-points) to 2.3 min (32 atoms, 126 k-points, cell with vacuum) on 16 vCPUs (Intel Xeon), summing to 6.9 min.", "Together these used 4.6 vCPU-hours.", "These runs were for 3 cuts of its faces together."]}}